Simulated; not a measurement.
{"formula": "Hf2Ni2Ir", "space_group": "P4/mbm", "property": "electric field gradients and quadrupole couplings", "method": {"name": "r²SCAN", "program": "our DFT code", "known_error": "These runs use's own PAW data, which differ from the ground state's."}, "notes": ["The gradients are for atoms at rest. Vzz is the tensor's principal value of largest size. A coupling is the size of eQVzz/h, for the isotope's tabulated quadrupole moment Q (Stone, IAEA, INDC(NDS)-0833, 2021).", "Spin–orbit coupling is left out, which can move the gradients at and beside Hf and Ir. In our tests it moved some heavy elements' by next to nothing, and Bi's in Bi₂Se₃ by over half."], "caution": "Some of these results are doubtful; see the notes after them.", "structure": {"cell": {"a": 6.856, "c": 3.217}, "sites": [["Hf", "4g", 0.1824, 0.6824, 0], ["Ni", "4h", 0.3797, 0.8797, 0.5], ["Ir", "2b", 0, 0, 0.5]], "relaxed_in": "r²SCAN", "starting_structure": "a calculated one from the Alexandria database"}, "values": {"sites": {"Hf": {"Vzz_1e21_V_per_m2": -2.56, "asymmetry": 0.48, "isotope": "177Hf", "quadrupole_coupling_size_MHz": 209, "highest_NQR_line_MHz": 43.6}, "Ni": {"Vzz_1e21_V_per_m2": 8.91, "asymmetry": 0.33, "isotope": "61Ni", "quadrupole_coupling_size_MHz": 34.9, "highest_NQR_line_MHz": 17.8}, "Ir": {"Vzz_1e21_V_per_m2": 19.8, "asymmetry": 0.0, "Vzz_axis": "along c", "isotope": "191Ir", "quadrupole_coupling_size_MHz": 391, "highest_NQR_line_MHz": 195}}}, "ground_state": {"method": "r²SCAN", "program": "our DFT code", "energy_above_hull_meV_per_atom": 87, "magnetic_order": "none"}, "notes_on_the_results": {"notes": ["By Löwdin's projections in our DFT code, Ir's d orbitals hold 8.03 electrons, and dxy + dx²−y² − (dxz + dyz)/2 − dz² is +0.02, with z along the axis of Vzz. These counts move charge from anions to cations, so they compare only between sites with like neighbours, and to about 0.03 electron. A positive imbalance makes Vzz more positive, but uneven p orbitals, which aren't counted, often outweigh it.", "The gradient at Ir is less sure than the known error says.", "The gradient at Ni is less sure than the known error says. In our repeats of gradients over 0.3 × 10²¹ V/m² that passed our other checks, our DFT code's and VASP's sizes differed by over a quarter at 17 of 48 sites of Ni, against 4% of the sites of most other elements.", "At Hf and Ni, a coarser mesh of k-points may change the gradient by up to a quarter, or by 0.04 × 10²¹ V/m² where it is small."]}, "run_times": {"this_property": ["Our DFT code, r²SCAN single point with electric field gradients (10 atoms, 2,600 k-points): 69 s on 4 vCPUs (Intel Xeon).", "Our DFT code, r²SCAN single point with electric field gradients on a coarser k-mesh as a check (10 atoms, 1,274 k-points): 21 s on 4 vCPUs (AMD EPYC).", "Our DFT code, r²SCAN single point (10 atoms, 550 k-points): 59 s on 4 vCPUs (Intel Xeon).", "Together these used 9.9 vCPU-minutes."]}}